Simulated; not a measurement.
{"formula": "CaMg2Au4Al", "space_group": "R-3m", "property": "plasma frequency and Fermi velocity", "method": {"name": "r²SCAN", "program": "The DFT code and BoltzTraP2 26.3.1", "known_error": "In our tests on 28 metals, its plasma frequencies missed the measured ones by 13% in the median and were mostly too high, most of all in the magnets Fe and FeSn, at 1.7 and 2.6 times the measured."}, "notes": ["BoltzTraP2 interpolated the bands from 396 irreducible k-points. The sums over the Fermi surface are at 300 K, without spin–orbit coupling. The plasma frequency is Drude's, unscreened. All electrons are taken to have one mean free path λ, which isn't calculated. Correlations that make electrons heavier are left out."], "values": {"plasma_frequency_eV": 6.02, "rms_fermi_velocity_1e5_m_per_s": 9.17, "resistivity_times_mean_free_path_1e-16_ohm_m2": 12.9, "lowest_plasma_frequency_eV": 5.62, "highest_plasma_frequency_eV": 6.21, "resistivity_times_mean_free_path_along_best_axis_1e-16_ohm_m2": 12.4, "resistivity_times_mean_free_path_along_worst_axis_1e-16_ohm_m2": 14.0}, "structure": {"cell": {"a": 4.56, "c": 25.584}, "sites": [["Ca", "3a", 0, 0, 0], ["Mg", "6c", 0, 0, 0.2428], ["Au", "6c", 0, 0, 0.1327], ["Au", "6c", 0, 0, 0.3976], ["Al", "3b", 0, 0, 0.5]], "relaxed_in": "r²SCAN", "starting_structure": "a calculated one from the Alexandria database"}, "ground_state": {"method": "r²SCAN", "program": "dft", "energy_above_hull_meV_per_atom": 79, "magnetic_order": "none"}, "notes_on_the_results": {"notes": ["The plasma frequency is 6.21 eV in the ab plane and 5.62 along c, with a root mean square of 6.02. On their own k-mesh, these sums have 0.32 states per eV and atom at the Fermi level.", "The resistivity times λ is 12.4 × 10⁻¹⁶ Ω m² in the ab plane and 14.0 along c, with a harmonic mean of 12.9."]}, "run_times": {"this_property": ["r²SCAN single point with band energies, 2 runs (8 atoms, 338 k-points): 15 s (bands at 58 k-points) and 52 s (bands at 144 k-points) on 4 vCPUs (Intel Xeon).", "r²SCAN single point with band energies, 3 runs (8 atoms, 338 k-points): from 18 s (bands at 320 k-points) to 36 s (bands at 396 k-points) on 16 vCPUs (Intel Xeon), summing to 72 s.", "BoltzTraP2, band interpolation and Boltzmann transport, 3 runs (8 atoms, 6 bands): from 10 s (58 irreducible k-points) to 16 s (396 irreducible k-points) on 4 vCPUs (AMD EPYC), summing to 37 s.", "Together these used 26 vCPU-minutes."]}}